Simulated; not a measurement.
{"step": "MoO2Br2* + SiH3* → MoO2Br* + SiH3Br*", "face": "Mo₅Si₃(110)", "about": "Part of a network of reactions for the thermal atomic layer deposition of Mo5Si3 on itself. The slab was cut from the crystal at rev-vdW-DF2's lattice (a = 9.661, c = 4.905 Å), and is 6.8 Å thick, with its lowest 39% of atoms held and Si outermost. In rev-vdW-DF2 it had the lowest surface energy of 18 endings of 3 low-index faces that aren't polar, each in its smallest cell, at chemical potentials midway between those of the film's equilibria with its two neighbouring solids. In rev-vdW-DF2's tests of this slab with Cl, CO and an adatom, a finer k-mesh than the energies' moved an energy of adsorption by up to 0.01 eV (0.7%), a wider cell (where the site was the same) by 0.010 eV (0.5%), and more held layers by 0.11 eV (5.8%), where the percentages are of those energies' mean size.", "method": "Plane-wave PAW DFT in our DFT code. rev-vdW-DF2 made the structures and vibrations, from starts that learned potentials proposed, and r²SCAN+rVV10, optB88-vdW and RPBE are single points on those structures. optB88-vdW is close kin to rev-vdW-DF2, so their agreement shows little, and RPBE has no dispersion, so it binds large fragments too weakly. A star marks what is adsorbed. Each fragment is alone in its cell on a clean face, where a film that grows is crowded and rough. Energies are electronic, with no zero-point energy unless they say so. The slab is Mo30Si24, with its lowest 21 atoms held, in a cell of 1.01 nm² by 22.5 Å, with a dipole correction. Its k-mesh is 2×2 shifted for structures and 3×3 for energies, which are extrapolated from a Gaussian smearing of 0.2 eV. Each energy had a search for lower electronic states. rev-vdW-DF2's also tested for a magnet, and the other methods have spin only where it found one. Wavenumbers are with the slab held still, so by the reduced mass the stretch of a bond to one of its atoms is too low, by up to about half where that atom is much the lighter. Reactants and products are each at their lowest found, and apart, from runs that aren't among those timed here. For a metal complex that any cycle doses, a whole silane, H2, O2, O3 and N2O, that is only among the forms in which it lands from the gas. Atoms count as bonded within 1.22 times the sum of their covalent radii plus 0.1 Å, and hollows of different stacking aren't told apart.", "search": "The learned potential PET-MAD began 18 scans and 40 guesses with the bonds half made, and refined the lowest, which it also tried at 24 other places. Another learned potential climbed from 32 copies of the lowest tops. DFT tried 2 of the lowest paths, and a lower one may exist. Moves between sites and conformers are taken to be faster than the step. One calculator jumped between all these structures, which is the likely cause of any warning on its trajectory's energy.", "known_errors": ["Against 15 barriers of small molecules on Ru, Rh, Ir and NiAl, derived from measurements (three are those of functionals that match molecular beams, one of them RPBE), the mean absolute error was 0.41 eV (46% of the mean size) in rev-vdW-DF2, 0.50 (55%) in r²SCAN+rVV10, 0.35 (39%) in optB88-vdW and 0.16 (18%) in RPBE. On average rev-vdW-DF2 put the 7 from the gas 0.56 eV (77%) too low, the 5 splittings on the surface 0.29 eV (31%) too low and the 3 recombinations 0.28 eV (22%) too high. In rev-vdW-DF2, 29 differences between them of over 0.2 eV (0.87 on average) were 58% off, and 86% had the right sign. So rev-vdW-DF2 missed our pass mark (0.2 eV and 25%, with differences under 50% off and 85% right in sign). RPBE met it. Trends between faces are barely tested. No measured case had a halogen, a precursor or a large ligand, or was on Mo or a silicide.", "In all 26 whole reactions that were checked against tabulated enthalpies (of metal halides, carbonyls and RuO₄), all four methods put the way from the gaseous precursor to the film too far uphill, by a mean 1.6 to 1.9 eV a molecule (47% to 57% of the mean size). Their spread doesn't show this error, and how it's shared among the steps is unknown.", "A random 162 steps were searched again on PET-MAD alone, about three times as hard and from another seed. In rev-vdW-DF2 its top was over 0.1 eV lower (about 14% of a typical barrier) in 24, and that much higher in 11. Only 10 of the lower ones were converged saddles that lead to the products, and those were at most 0.5 eV lower.", "As a test of the program alone, VASP made r²SCAN+rVV10 single points on the same structures for 1099 steps of smaller fragments without spin. Its barriers differed from our DFT code's by a mean 0.004 eV (0.6% of their mean size), and by at most 0.03."], "outcome": "The top is a saddle that was converged on DFT's forces, with a negative curvature along its mode. DFT relaxations from its two sides gave the structures before and after it. Those could stop at 0.05 eV/Å, so either may be a shelf and no true minimum.", "top_above_the_reactants_eV": {"r²SCAN+rVV10": 2.34, "optB88-vdW": 1.99, "RPBE": 1.74}, "reaction_energy_eV": {"rev-vdW-DF2": 0.24, "r²SCAN+rVV10": 0.26, "optB88-vdW": 0.28, "RPBE": 0.05, "range": "0.23 eV, 111% of their mean size (0.04 eV without RPBE)", "signs": "agree"}, "rates": {"about": "By transition-state theory, at kT/h over the highest in free energy of the top and the two sides, with no tunnelling, diffusion or count of equivalent paths. Where two fragments meet, a constant is per site, and is to be multiplied by both coverages. The adsorbate's atoms vibrate harmonically on a rigid slab, with imaginary modes and those under 50 cm⁻¹ raised to that, which understates the entropy of what is loosely bound.", "°C": [200, 300, 400], "forward": {"rev-vdW-DF2_zero_point_change_to_the_top_eV": -0.06, "rev-vdW-DF2_prefactor_over_the_top_at_300_°C_per_s": "2.4e+13", "log10_rate_constant_per_s": {"rev-vdW-DF2": [-9.1, -5.1, -2.3], "r²SCAN+rVV10": [-11.0, -6.7, -3.6], "optB88-vdW": [-7.2, -3.5, -1.0], "RPBE": [-4.6, -1.4, 0.9], "range": [6.4, 5.3, 4.5], "range_without_RPBE": [3.8, 3.2, 2.6]}}, "backward": {"rev-vdW-DF2_zero_point_change_to_the_top_eV": -0.02, "rev-vdW-DF2_prefactor_over_the_top_at_300_°C_per_s": "1.1e+13", "log10_rate_constant_per_s": {"rev-vdW-DF2": [-7.3, -3.7, -1.2], "r²SCAN+rVV10": [-9.0, -5.1, -2.4], "optB88-vdW": [-4.9, -1.8, 0.5], "RPBE": [-4.8, -1.7, 0.6], "range": [4.2, 3.4, 3.0], "range_without_RPBE": [4.1, 3.3, 2.9]}}}, "in_rev-vdW-DF2": {"apart": {"MoO2Br2*": "Mo to 3 Mo and 3 Si; Br to 2 Mo (×2); O to 1 Si (×2)", "SiH3*": "Si to 2 Mo; H to 1 Mo", "MoO2Br*": "Mo to 3 Mo and 3 Si; Br to 2 Mo; O to 1 Si; O to 2 Mo", "SiH3Br*": "Si to 2 Mo; H to 1 Mo (×2)"}, "along_the_path": {"before": {"eV_against_the_top_on_the_structures_mesh": -0.72, "parting_Mo1–Br2_Å": 2.48, "forming_Br2–Si6_Å": 4.77, "bonded": "Mo to 1 Mo and 2 Si; O to 2 Mo; O to 1 Si; Si to 1 Si"}, "top": {"eV_against_the_top_on_the_structures_mesh": 0.0, "parting_Mo1–Br2_Å": 2.6, "forming_Br2–Si6_Å": 3.18, "bonded": "Mo to 1 Mo and 2 Si; O to 2 Mo; O to 1 Si; Si to 2 Si; H to 1 Si"}, "after": {"eV_against_the_top_on_the_structures_mesh": -0.75, "parting_Mo1–Br2_Å": 5.93, "forming_Br2–Si6_Å": 2.27, "bonded": "Mo to 1 Mo and 2 Si; O to 2 Mo; O to 1 Si; Si to 1 Si; H to 1 Si"}}, "at_the_top": {"bonds_to_the_slab_Å": {"Mo1–Mo(s)": [2.56], "Mo1–Si(s)": [2.63, 2.79], "O4–Mo(s)": [2.07, 2.08], "O5–Si(s)": [1.74], "Si6–Si(s)": [2.37, 2.82], "H8–Si(s)": [1.74]}, "own_bonds_Å": {"Mo1–Br2": 2.6, "Mo1–Br3": 2.5, "Mo1–O4": 2.0, "Mo1–O5": 1.89, "Si6–H7": 1.49, "Si6–H8": 1.66, "Si6–H9": 1.49}, "bader_charge_e": -1.88, "bader_charges_e": {"Mo1": 1.47, "Br2": -0.49, "Br3": -0.43, "O4": -1.08, "O5": -1.24, "Si6": 1.75, "H7": -0.61, "H8": -0.64, "H9": -0.6}, "work_function_eV": {"clean": 4.92, "with_it": 5.2}, "d_band_centre_of_the_bonded_atoms_when_clean_eV": -0.32, "largest_move_of_a_slab_atom_Å": 0.24, "wavenumbers_cm-1": "70i 32 42 75 85 104 123 148 155 196 201 239 268 279 393 429 464 483 493 504 621 790 822 1109 1300 2126 2175", "structure_Å": "Mo1 0.00 0.00 1.54; Br2 -1.17 -1.62 3.20; Br3 -1.45 1.74 2.59; O4 -0.37 -1.60 0.40; O5 1.88 0.08 1.74; Si6 -4.18 -1.69 2.15; H7 -3.66 -0.29 2.19; H8 -5.72 -1.28 1.70; H9 -4.45 -2.33 3.47; Mo(s) -0.07 -0.12 -1.02; Si(s) 0.45 2.13 0.07; Si(s) 2.35 0.43 0.10; Mo(s) -1.79 -2.22 -0.99; Si(s) -5.91 -1.23 -0.03; Si(s) -4.09 -2.91 0.12"}}, "notes": ["Past the top further bonds part, to give MoO2Br* + SiH2Br* + H*, so the path doesn't end at the equation's products, and any backward rate follows only from detailed balance."], "run_times": ["a search for a fragment's poses with the learned potential PET-MAD (59 atoms): 894 s on 16 vCPUs (AMD EPYC).", "a search for a step's saddles with the learned potential PET-MAD (63 atoms): 1,321 s on 16 vCPUs (AMD EPYC).", "rev-vdW-DF2 search for a saddle and its ends in our DFT code, with the learned potential PET-MAD choosing the steps, 2 runs (63 atoms): 376 to 682 s each on 16 vCPUs (Intel Xeon).", "rev-vdW-DF2 relaxation of a slab in our DFT code (54 atoms): 20 s on 16 vCPUs (AMD EPYC).", "rev-vdW-DF2 single point on a slab in our DFT code, with a search for lower electronic states, 3 runs (54 to 63 atoms): 14 to 326 s each on 16 vCPUs (AMD EPYC, Intel Xeon).", "r²SCAN+rVV10 single point on a slab in our DFT code, with a search for lower electronic states, 2 runs (54 to 63 atoms): 105 to 122 s each on 16 vCPUs (Intel Xeon).", "optB88-vdW single point on a slab in our DFT code, with a search for lower electronic states, 2 runs (54 to 63 atoms): 19 to 31 s each on 16 vCPUs (AMD EPYC).", "RPBE single point on a slab in our DFT code, with a search for lower electronic states, 2 runs (54 to 63 atoms): 16 to 50 s each on 16 vCPUs (AMD EPYC).", "searches for saddles and their ends with a learned potential, and not DFT (63 atoms): 38 s on one shared H100.", "rev-vdW-DF2 force constants of an adsorbate by finite differences in our DFT code, 2 runs (63 atoms): 319 to 363 s each on 16 vCPUs (AMD EPYC)."]}